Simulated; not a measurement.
{"formula": "Li4Sc3NpSe8", "space_group": "R-3m", "property": "Bader charges", "method": {"name": "r²SCAN, with Bader's analysis of the density", "program": "our DFT code", "known_error": "In our tests on over 100 crystals, our DFT code's and VASP's mean charges of an element differed by 0.01 e in the median, and by about 0.3 e at most, in perchlorates, where our DFT code's match a calculation with all the electrons."}, "notes": ["A Bader charge is not an oxidation state: in a salt it's usually smaller, and in an alloy it also counts how the atoms share the space.", "Our own script averages the atoms' charges, and gives any maximum of the density on a bond between two like atoms of a non-metal or metalloid to those atoms.", "The values leave out spin–orbit coupling.", "The remaining notes are on the crystal's structure and ground state.", "A partly filled 5f shell has several states in r²SCAN, and a calculation can end in one that is up to 0.1 eV per atom above the lowest, with another gap and another ranking of the magnetic orders.", "The ground state's moments on neptunium are the spins alone, without the orbital moments that spin–orbit coupling brings. The real moments on neptunium, and their order, may be quite different, or they may vanish.", "r²SCAN puts the filled 5f levels of neptunium too high and the empty ones too low, so the real gap may be much wider than r²SCAN's.", "The ground state's band edges weren't searched for again with spin–orbit coupling, so its gap with that may be too wide. The ground state's two gaps alone don't show whether spin–orbit coupling has inverted the bands.", "With spin–orbit coupling a gap in r²SCAN is usually too narrow, unless the bands are inverted, so it needn't be nearer the real one than the gap without.", "r²SCAN can choose the wrong magnetic order, or give one to a crystal that really has none."], "values": {"mean_charges_e": {"Li": 0.91, "Sc": 1.81, "Np": 1.78, "Se": -1.35}, "mean_basin_volumes_Å3": {"Li": 4.0, "Sc": 10.9, "Np": 20.7, "Se": 34.6}}, "structure": {"cell": {"a": 7.895, "c": 19.258}, "sites": [["Li", "3a", 0, 0, 0], ["Li", "9e", 0.5, 0, 0], ["Sc", "9d", 0.5, 0, 0.5], ["Np", "3b", 0, 0, 0.5], ["Se", "6c", 0, 0, 0.2463], ["Se", "18h", 0.1584, 0.8416, 0.0845]], "relaxed_in": "r²SCAN", "starting_structure": "a calculated one from the Alexandria database"}, "ground_state": {"method": "r²SCAN", "program": "our DFT code", "energy_above_hull_meV_per_atom": 22, "magnetic_order": "antiferromagnetic"}, "run_times": {"this_property": ["Our DFT code, r²SCAN single point with Bader charges (32 atoms, 64 k-points, spin-polarised): 2.1 min on 16 vCPUs (Intel Xeon)."]}}